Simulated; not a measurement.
{"formula": "MgZnSi2As4", "space_group": "I-4", "property": "surface energy and band edges", "of": {"face": "(1 0 1)", "terminations": ["As, with Zn at 0.61 Å beneath it as cut", "Mg, with As at 0.74 Å beneath it as cut"]}, "method": {"name": "r²SCAN on a slab, with HSE06 for the band edges that are marked so", "program": "dft", "known_error": "We haven't tested such a face's values against measurement."}, "notes": ["The surface stress is rough: in our test on one face of a metal, it went from 0.8 to 1.9 N/m with the mesh and the thickness.", "The cut breaks 5.7 Mg–As (2.57 Å), 2.8 Si–As (2.37 Å) and 2.8 Zn–As (2.49 Å) bonds per nm², for the two new faces together.", "The slab's two sides differ, so its energy and stress are their means, and any pair of numbers is in the order of the terminations.", "The slab is bare and stoichiometric. A learned potential (PET-OMat) chose its cut and starting positions, from which r²SCAN relaxed it, with its middle held. A reconstruction may have been missed.", "The remaining notes are on the crystal's structure and ground state.", "The gap in r²SCAN is typically 20 to 30% too narrow, by our tests."], "caution": "Some of these results are doubtful; see the notes after them.", "values": {"mean_surface_energy_J_per_m2": 0.96, "ionisation_energy_eV": null, "electron_affinity_eV": null, "mean_tensile_surface_stress_averaged_over_directions_N_per_m": 2.0, "outer_atoms_move_out_from_slab_middle_A": [{"As": -0.2}, {"Mg": -0.74}]}, "structure": {"cell": {"a": 5.742, "c": 10.893}, "sites": [["Mg", "2a", 0, 0, 0], ["Zn", "2c", 0, 0.5, 0.25], ["Si", "2b", 0, 0, 0.5], ["Si", "2d", 0, 0.5, 0.75], ["As", "8g", 0.2253, 0.2425, 0.6282]], "relaxed_in": "r²SCAN", "starting_structure": "a calculated one from the Open Quantum Materials Database", "slab": {"atoms": 32, "thickness_A": 20.3, "surface_cell": {"a": 5.74, "b": 6.79, "gamma": 115.0}}}, "ground_state": {"method": "r²SCAN", "program": "dft", "energy_above_hull_meV_per_atom": 14, "magnetic_order": "none"}, "notes_on_the_results": {"notes": ["Once relaxed, the slab seems to have an electric field inside, which tilts its levels from one face to the other. So its levels are unreliable, and aren't given as values.", "Relaxing moves Mg atoms by up to 1.2 Å, so the values are of a face that has rearranged, and may no longer end as it was cut.", "The slab has no gap, because its faces have states of their own or charge passes between them. Moments or a larger reconstruction could open a gap and lower the energy.", "Another cut of this face gives 0.81 J/m², as the mean of its two sides."]}, "run_times": {"this_property": ["The learned potential PET-OMat, first guess at the structure, which DFT may not use (8 atoms): 8 s on 4 vCPUs (AMD EPYC).", "The learned potential PET-OMat, screening and relaxations of candidate slabs, 3 runs (at most 128 atoms): from 60 s (1 face) to 4.7 min (14 faces) on 16 vCPUs, summing to 7.0 min.", "r²SCAN single point, 26 runs: from 17 s (24 atoms, 12 k-points, cell with vacuum) to 3.7 min (64 atoms, 48 k-points, cell with vacuum) on 16 vCPUs (AMD EPYC), summing to 27 min.", "r²SCAN single point, 7 runs: from 11 s (8 atoms, 60 k-points) to 37 s (24 atoms, 9 k-points, cell with vacuum) on 4 vCPUs (AMD EPYC), summing to 2.3 min.", "r²SCAN relaxation in a fixed cell, 11 runs (cell with vacuum): from 24 s (24 atoms, 9 k-points, 6 steps) to 2.2 min (32 atoms, 42 k-points, 5 steps) on 16 vCPUs (AMD EPYC), summing to 12 min.", "r²SCAN single point with band energies, 4 runs (cell with vacuum): from 68 s (40 atoms, 9 k-points, bands at 20 k-points) to 5.3 min (64 atoms, 15 k-points, bands at 22 k-points) on 16 vCPUs (AMD EPYC), summing to 11 min.", "r²SCAN single point with band energies, 2 runs (8 atoms, bands at 1 k-point): 8 s (4×4×4 k-mesh) and 10 s (75 k-points) on 4 vCPUs (AMD EPYC).", "HSE06 single point with band energies (8 atoms, 75 k-points, bands at 4 k-points): 29 s on 16 vCPUs (AMD EPYC).", "HSE06 single point, 5 runs (cell with vacuum): from 2.9 min (24 atoms, 4 k-points) to 43 min (48 atoms, 6 k-points) on 16 vCPUs (AMD EPYC), summing to 2.1 h.", "Together these used 49 vCPU-hours.", "These runs were for 6 cuts of its faces together."]}}